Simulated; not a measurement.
{"formula": "Rb2Sn3Cl8", "space_group": "C2/m", "property": "effective masses", "method": {"name": "r²SCAN+rVV10 without spin–orbit coupling or phonons, as the bare bands' conductivity masses, averaged over each edge's carriers at 300 K", "program": "The DFT code and BoltzTraP2 26.3.1", "known_error": "We have no test on bands as narrow as its holes', whose masses depend strongly on the functional, and whose real carriers often hop as small polarons, while in our tests the electrons' masses of 12 semiconductors were 8% off HSE06's."}, "notes": ["A carrier's mass is the harmonic mean over directions.", "The distance to the next band is the least at one k-point, among the states within 0.1 eV of the edge.", "Spin–orbit coupling on its heavy atoms can change the masses markedly.", "Values are capped at 50 mₑ. A heavier mass is only rough, and the interpolation's noise can make it far too light.", "Coordinates of k are in the reciprocal axes of the conventional cell.", "The remaining notes are on the crystal's structure and ground state.", "The gap of a halide in r²SCAN+rVV10 is typically 25 to 35% too narrow, by our tests."], "caution": "Some of these results are doubtful; see the notes after them.", "values": {"electron_mass_mₑ": 0.88, "electron_masses_by_direction_mₑ": {"along b": 0.61, "at 3° from c": 0.8, "at 3° from the normal to the bc plane": 1.9}, "electron_density_of_states_mass_mₑ": 0.91, "effective_density_of_conduction_states_at_300_K_per_cm3": 2.2e+19, "conduction_bottom_at": "zone-boundary point k = (1, 0, 0)", "distance_to_the_next_conduction_band_eV": 0.36, "hole_mass_mₑ": 6.2, "hole_masses_by_direction_mₑ": {"along b": 2.5, "at 9° from the normal to the ab plane": 17, "at 9° from a": "over 50"}, "hole_density_of_states_mass_mₑ": 9.0, "effective_density_of_valence_states_at_300_K_per_cm3": 6.7e+20, "valence_top_at": "near k = (0, 0.47, 0.5)", "distance_to_the_next_valence_band_eV": 0.12}, "structure": {"cell": {"a": 15.581, "b": 7.58, "c": 7.582, "beta": 108.7}, "sites": [["Rb", "4i", 0.2663, 0, 0.8029], ["Sn", "2a", 0, 0, 0], ["Sn", "4h", 0, 0.2346, 0.5], ["Cl", "4i", 0.1331, 0, 0.3603], ["Cl", "4i", 0.399, 0, 0.551], ["Cl", "8j", 0.105, 0.2489, 0.8744]], "relaxed_in": "r²SCAN+rVV10", "starting_structure": "a calculated one from the Alexandria database"}, "ground_state": {"method": "r²SCAN+rVV10", "program": "dft", "energy_above_hull_meV_per_atom": 82, "magnetic_order": "none"}, "notes_on_the_results": {"notes": ["Holes, whose edge lies at a point near k = (0, 0.47, 0.5): 2.47 mₑ along b, 16.8 at 9° from the normal to the ab plane and 59 at 9° from a, with a harmonic mean of 6.23. Their density-of-states mass, with all bands and valleys, is 8.95 mₑ. At the edge's own wavevector, the next band lies 0.33 eV lower. Among the states within 0.1 eV of the edge, that vertical distance falls to about 0.12 eV.", "HSE06 puts the valence top at zone-boundary point k = (0.5, 0.5, −0.5), so the holes' masses may differ from these.", "The remaining notes are on the crystal's structure and ground state.", "The crystal's relaxation moved far from the starting structure."]}, "run_times": {"this_property": ["r²SCAN+rVV10 single point with band energies, 5 runs (13 atoms, 3×3×3 k-mesh): from 7 s (bands at 44 k-points) to 39 s (bands at 320 k-points) on 16 vCPUs (Intel Xeon), summing to 1.8 min.", "r²SCAN+rVV10 single point with band energies (13 atoms, 3×3×3 k-mesh, bands at 1 k-point): 14 s on 4 vCPUs (Intel Xeon).", "BoltzTraP2, band interpolation and Boltzmann transport (13 atoms, 5 bands, 549 irreducible k-points): 6 s on 4 vCPUs (AMD EPYC).", "Together these used 30 vCPU-minutes."]}}